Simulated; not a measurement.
{"formula": "NaLiMoF6", "space_group": "C2/c", "property": "electric field gradients and quadrupole couplings", "method": {"name": "r²SCAN+U (U = 2.7 eV on Mo)", "program": "dft", "known_error": "In our tests on 74 crystals, none a known magnet or with a U, 83 quadrupole couplings lay typically 10% from the measured ones, but small ones can be far off, and in four salts with nearly degenerate d orbitals Fe's Mössbauer splittings were mostly 1.6 to 3 times too large."}, "notes": ["The gradients are for atoms at rest. Vzz is the tensor's principal value of largest size. A coupling is the size of eQVzz/h, for the isotope's tabulated quadrupole moment Q (Stone, IAEA, INDC(NDS)-0833, 2021). A site's number counts its element's sites in the structure's order.", "The gradients are those of the magnetic state, whose order, uneven filling of the orbitals or slight distortion can give a site a gradient or an asymmetry that the structure's symmetry forbids. Where it makes a site's atoms differ, the largest is given. An NQR line leaves out the hyperfine field of that order, which would split it.", "The remaining notes are on the crystal's structure and ground state.", "The gap in r²SCAN+U may be too narrow, but a U on Mo or W can also open a gap in a crystal that is really a metal.", "r²SCAN+U can choose the wrong magnetic order, or give one to a crystal that really has none.", "With a U, an order of the d orbitals can distort a crystal far more than it really does."], "caution": "Some of these results are doubtful; see the notes after them.", "values": {"sites": {"Na": {"Vzz_1e21_V_per_m2": -0.59, "asymmetry": 0.23, "Vzz_axis": "towards a neighbouring F", "isotope": "23Na", "quadrupole_coupling_size_MHz": 1.47, "highest_NQR_line_MHz": 0.744}, "Li": {"Vzz_1e21_V_per_m2": 0.07, "asymmetry": 0.83, "isotope": "7Li", "quadrupole_coupling_size_MHz": 0.068, "highest_NQR_line_MHz": 0.038}, "Mo": {"Vzz_1e21_V_per_m2": -16.0, "asymmetry": 0.23, "isotope": "95Mo", "quadrupole_coupling_size_MHz": 8.51, "highest_NQR_line_MHz": 2.53}, "F1": {"Vzz_1e21_V_per_m2": -7.26, "asymmetry": 0.98}, "F2": {"Vzz_1e21_V_per_m2": 6.66, "asymmetry": 0.62}, "F3": {"Vzz_1e21_V_per_m2": 8.59, "asymmetry": 0.33}}}, "structure": {"cell": {"a": 5.318, "b": 8.945, "c": 9.678, "beta": 90.12}, "sites": [["Na", "4a", 0, 0, 0], ["Li", "4e", 0, 0.322, 0.25], ["Mo", "4e", 0, 0.6643, 0.25], ["F", "8f", 0.144, 0.4991, 0.8582], ["F", "8f", 0.17, 0.1866, 0.8619], ["F", "8f", 0.1792, 0.1726, 0.3594]], "relaxed_in": "r²SCAN+U (U = 2.7 eV on Mo)", "starting_structure": "a calculated one from the Alexandria database"}, "ground_state": {"method": "r²SCAN+U", "program": "dft", "energy_above_hull_meV_per_atom": 14, "magnetic_order": "ferromagnetic", "kind_of_order_is_decided_in_this_method": false}, "notes_on_the_results": {"notes": ["Where the asymmetry is near 1, Vzz's sign and axis say little.", "The remaining notes are on the crystal's structure and ground state.", "The crystal's relaxation began in space group P-31c with 18 atoms in the primitive cell, and didn't keep that symmetry.", "The magnetic order is undecided, since the lowest states are too close to rank with confidence.", "The electrons with a U may settle in several states, and this is the lowest that a search found in this cell."]}, "run_times": {"this_property": ["r²SCAN+U single point with electric field gradients (18 atoms, 180 k-points, spin-polarised): 20 s on 16 vCPUs (Intel Xeon)."]}}